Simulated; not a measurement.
{"formula": "AgZrF6", "space_group": "P-1", "property": "band gap", "method": {"name": "HSE06, without phonons or spin–orbit coupling", "program": "dft", "known_error": "We have no test on such magnets, and in our tests on 44 magnetic insulators of 3d metals HSE06 missed the measured gap by 0.7 eV on average."}, "notes": ["Whether the gap is direct is judged in the zone of the magnetic cell, which is twice as large as the crystal's primitive cell and folds its bands.", "The remaining notes are on the crystal's structure and ground state.", "r²SCAN can choose the wrong magnetic order, or give one to a crystal that really has none."], "caution": "The crystal's structure or ground state is in some doubt; see the notes after the results.", "structure": {"cell": {"a": 5.294, "b": 5.248, "c": 5.757, "alpha": 64.97, "beta": 88.95, "gamma": 61.38}, "sites": [["Ag", "1a", 0, 0, 0], ["Zr", "1f", 0.5, 0, 0.5], ["F", "2i", 0.139, 0.1198, 0.2611], ["F", "2i", 0.2415, 0.1522, 0.7366], ["F", "2i", 0.4237, 0.4489, 0.2774]], "relaxed_in": "r²SCAN", "starting_structure": "a calculated one from the Alexandria database"}, "values": {"band_gap_eV": 2.95, "gap_type": "indirect, but nearly direct", "least_direct_gap_eV": 2.97, "sizes_of_the_largest_moments_within_atomic_spheres_μB": {"Ag": 0.68}}, "ground_state": {"method": "r²SCAN", "program": "dft", "energy_above_hull_meV_per_atom": 70, "band_gap_eV": 1.02, "magnetic_order": "antiferromagnetic"}, "notes_on_the_results": {"notes": ["The remaining notes are on the crystal's structure and ground state.", "Learned potentials relaxed some other structures of this formula and put them higher, and DFT didn't calculate them, so one may still be lower."]}, "run_times": {"this_property": ["HSE06 single point with band energies (16 atoms, 32 k-points, bands at 2 k-points, spin-polarised): 44 s on 16 vCPUs (AMD EPYC)."]}}